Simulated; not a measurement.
{"material": "amorphous As₁₅Sn₉Se₆₉Te₇", "family": "selector and phase-change alloys", "design": {"base": "Se", "second": "Sn", "second_percent": 9, "third": "Te", "third_percent": 7, "fourth": "As", "fourth_percent": 15}, "nominal_atomic_percent": {"As": 15.0, "Se": 69.0, "Sn": 9.0, "Te": 7.0}, "method": "One cell of this glass, which learned potentials quenched from the melt and DFT then relaxed. One cell's values scatter about the glass's. The melts were cooled under a load, which was chosen to bring six trial glasses near their measured densities. So fast a quench leaves more disorder than a real glass has, and the composition may really crystallise or unmix. VASP then calculated the cells in r²SCAN+rVV10 at one k-point, without spin. A cell counts as relaxed if no force is over 0.15 eV/Å. A learned potential proposes how the ions follow a strain or a field, and directions in which it slides are pinned. That can leave one cell's modulus a fifth too high. The moduli are Voigt's averages, an upper bound. Neighbours are counted within 0.4 Å of the sum of their covalent radii but not across four-membered rings, and their means are over the atoms. The mean bond length averages each kind of bond's median. The formation energy is from the elements' crystals and molecules, whose runs had their own cutoff and k-meshes, with no correction. The electrons' responses are plain r²SCAN's. The spectrum is of independent electrons on a finer mesh, with the empty bands raised by HSE06's shift. Tauc's line is fitted where α is 100,000 to 400,000 per cm. The index is at 1550 nm, from that spectrum alone. The index leaves out the defects' absorption, below the Tauc gap or under 0.25 eV in r²SCAN. A nearly gapless cell's index can be a fifth from the others'.", "check_against_measurements": {"summary": "Against measurements on chalcogenide films and glasses, this method's mean error, and its root-mean-square error in a change, were: density 3% low and 4% (32 cases, and 1 with no value); Young's modulus 14% low and 20% (32 cases); index 7% high and 11% (18 cases); dielectric constant κ 4% high and 24% (8 cases, and 2 with no value); Tauc gap 22% low and 29% (27 cases). Over amorphous materials of all sorts, they were 1% high and 2% for 50 bond lengths, and 1% high and 13% for 53 coordination numbers. Between like materials the Tauc gap did no better than predicting no change. There were too few cases to judge dielectric constant κ. No formation energy or thermal conductivity was compared.", "properties": {"density": {"bar": "met", "least_change_taken_as_resolved": "10%"}, "Young's modulus": {"bar": "missed, with an error in a change of 20%, against a bar of 13% and 44% for predicting no change", "least_change_taken_as_resolved": "22%"}, "refractive index": {"bar": "missed, with an error in a change of 11%, against a bar of 3.5% and 22% for predicting no change", "least_change_taken_as_resolved": "13%"}, "mean bond length": {"bar": "missed, with an error in a change of 2.7% among films, against a bar of 2% and 22% for predicting no change", "least_change_taken_as_resolved": "4%"}, "mean coordination number": {"bar": "missed, with an error in a change of 13% (15% among films), against a bar of 10% and 69% for predicting no change", "least_change_taken_as_resolved": "17%"}}, "failed": {"Tauc gap, between like materials": "an error in a change of 29%, against a bar of 9% and 24% for predicting no change"}}, "atoms_in_the_cell": {"As": 14, "Se": 67, "Sn": 9, "Te": 7}, "density_g_per_cm3": 4.697, "youngs_modulus_gpa": 14.23, "mean_coordination": 2.433, "mean_bond_length_angstrom": 2.503, "formation_energy_ev_per_atom": -0.05, "refractive_index": 3.067, "tauc_gap_ev": 1.045, "bulk_modulus_gpa": 12.105, "shear_modulus_gpa": 5.456, "hse06_gap_between_levels_at_gamma_ev": 0.325, "failures": ["It gave no response to a field. Its gap in r²SCAN is under 0.25 eV, which is too narrow for a finite field."], "structure_from_the_learned_potential": {"cubic_cell_side_angstrom": 14.381, "positions_angstrom": {"As": [[13.415, 10.296, 9.764], [5.535, 3.923, 9.352], [11.754, 7.087, 4.511], [11.035, 8.13, 0.378], [10.907, 5.078, 9.104], [5.496, 13.427, 12.577], [4.277, 4.96, 4.279], [11.537, 13.386, 1.225], [10.897, 2.92, 2.529], [3.808, 12.749, 3.059], [9.481, 4.797, 5.35], [9.707, 12.055, 8.182], [2.086, 1.169, 0.167], [10.968, 11.043, 4.921]], "Se": [[13.61, 2.824, 9.317], [9.657, 2.498, 5.804], [2.763, 9.622, 5.608], [11.063, 3.547, 0.183], [2.578, 11.706, 9.303], [6.262, 4.115, 3.316], [4.071, 8.793, 12.084], [2.997, 5.606, 2.29], [5.226, 6.172, 10.07], [0.377, 7.565, 0.076], [5.007, 0.716, 8.156], [9.939, 9.236, 2.212], [3.622, 2.982, 14.166], [1.867, 5.67, 11.514], [10.903, 1.49, 13.502], [10.256, 14.352, 7.821], [11.413, 2.907, 10.119], [13.366, 8.441, 5.681], [12.653, 12.403, 10.685], [6.092, 14.315, 1.245], [8.428, 0.874, 8.986], [4.568, 6.838, 1.054], [2.726, 10.643, 0.116], [10.366, 11.834, 10.519], [0.553, 9.619, 11.472], [3.533, 1.606, 3.666], [8.938, 1.49, 2.465], [1.805, 4.986, 6.354], [6.628, 11.537, 13.625], [8.135, 11.167, 5.361], [7.903, 8.034, 2.138], [5.464, 12.435, 10.269], [11.846, 10.037, 13.57], [0.556, 6.489, 7.674], [5.223, 10.807, 3.136], [6.702, 0.242, 4.924], [0.119, 2.102, 1.275], [7.255, 8.326, 14.285], [2.459, 0.602, 11.045], [0.588, 11.113, 8.088], [5.709, 9.351, 7.834], [9.702, 4.962, 2.892], [3.114, 3.581, 9.078], [5.462, 7.056, 4.678], [7.488, 3.352, 0.327], [13.007, 7.267, 1.576], [6.246, 4.309, 7.081], [3.246, 1.966, 7.358], [13.121, 10.164, 4.106], [12.216, 6.413, 10.701], [0.649, 4.826, 4.261], [0.378, 13.254, 4.604], [12.958, 11.469, 0.665], [9.533, 12.64, 0.236], [9.753, 8.168, 5.465], [14.31, 1.022, 5.415], [2.559, 12.634, 5.243], [1.847, 12.102, 1.744], [7.309, 0.47, 11.974], [1.909, 8.558, 3.766], [8.773, 5.15, 10.166], [11.166, 13.235, 3.798], [11.836, 5.099, 5.817], [0.871, 1.526, 12.485], [11.829, 11.701, 7.072], [8.055, 6.541, 12.985], [8.186, 9.236, 10.48]], "Sn": [[8.418, 13.021, 3.185], [14.314, 5.246, 9.869], [3.719, 9.114, 1.949], [5.262, 2.343, 1.651], [6.011, 10.267, 11.491], [8.436, 0.767, 14.293], [1.144, 2.356, 3.599], [2.592, 8.905, 9.854], [7.262, 1.904, 6.922]], "Te": [[7.632, 7.232, 8.893], [6.297, 4.699, 12.888], [1.65, 12.522, 11.55], [4.17, 7.66, 6.828], [10.281, 8.179, 7.948], [6.192, 12.537, 6.321], [0.585, 5.119, 13.62]]}}, "structure_relaxed_by_dft": {"cubic_cell_side_angstrom": 14.318, "positions_angstrom": {"As": [[13.271, 10.17, 9.805], [5.584, 3.895, 9.332], [11.832, 6.927, 4.546], [10.777, 8.057, 0.301], [10.837, 5.287, 9.168], [5.395, 13.464, 12.449], [4.366, 4.918, 4.449], [11.415, 13.273, 1.181], [10.921, 2.868, 2.35], [3.715, 12.837, 2.856], [9.406, 4.677, 5.209], [9.685, 12.087, 8.123], [2.108, 1.141, 0.168], [10.874, 10.827, 4.922]], "Se": [[13.453, 2.739, 9.355], [9.61, 2.375, 5.62], [2.865, 9.801, 5.584], [11.106, 3.461, 14.289], [2.506, 11.518, 9.209], [6.341, 4.128, 3.378], [4.073, 8.642, 12.119], [3.14, 5.687, 2.453], [5.259, 6.205, 10.001], [0.337, 7.836, 0.428], [5.034, 0.683, 8.114], [9.902, 9.147, 2.291], [3.594, 3.012, 14.042], [1.986, 5.86, 11.335], [10.844, 1.384, 13.301], [10.377, 0.008, 7.667], [11.253, 3.015, 10.073], [13.402, 8.328, 5.733], [12.616, 12.351, 10.667], [6.027, 0.002, 1.182], [8.519, 0.817, 8.857], [4.822, 6.876, 1.283], [2.718, 10.508, 0.028], [10.302, 11.811, 10.443], [0.5, 9.542, 11.51], [3.528, 1.807, 3.708], [8.978, 1.423, 2.396], [1.754, 4.949, 6.321], [6.457, 11.55, 13.543], [7.993, 10.937, 5.279], [7.767, 8.082, 2.229], [5.323, 12.37, 10.184], [11.697, 9.949, 13.495], [0.372, 6.351, 7.679], [5.236, 10.984, 2.975], [6.592, 0.143, 4.834], [0.123, 2.069, 1.24], [7.173, 8.434, 14.31], [2.34, 0.552, 10.851], [0.491, 10.831, 8.051], [5.624, 9.334, 7.986], [9.761, 4.931, 2.761], [3.151, 3.601, 9.02], [5.525, 7.029, 4.932], [7.467, 3.381, 0.316], [12.675, 6.812, 1.193], [6.334, 4.243, 7.076], [3.295, 1.994, 7.284], [13.034, 9.979, 4.078], [12.252, 6.438, 10.821], [0.602, 4.871, 4.224], [0.324, 13.209, 4.473], [12.835, 11.318, 0.692], [9.422, 12.536, 0.162], [9.785, 8.024, 5.513], [14.214, 1.011, 5.375], [2.533, 12.65, 5.095], [1.767, 12.032, 1.575], [7.285, 0.446, 11.816], [1.939, 8.729, 3.763], [8.74, 5.243, 10.286], [11.001, 13.018, 3.725], [11.714, 4.952, 5.902], [0.852, 1.419, 12.428], [11.76, 11.4, 7.056], [7.979, 6.631, 13.005], [8.14, 9.239, 10.484]], "Sn": [[8.256, 12.804, 3.013], [14.254, 5.129, 9.939], [3.771, 9.137, 1.948], [5.252, 2.444, 1.652], [5.905, 10.226, 11.425], [8.347, 0.781, 14.16], [1.087, 2.392, 3.57], [2.503, 8.678, 9.92], [7.239, 1.798, 6.833]], "Te": [[7.539, 7.264, 8.922], [6.241, 4.782, 12.88], [1.525, 12.426, 11.416], [4.024, 7.716, 6.909], [10.369, 8.185, 7.942], [6.258, 12.422, 6.37], [1.54, 5.76, 13.868]]}}, "run_times": ["melt and quench on a learned NEP in LAMMPS, and an anneal on PET-MAD-S 1.6, 6 runs (97 to 103 atoms): 721 to 1,012 s each on 4 vCPUs (Intel Xeon).", "r²SCAN+rVV10 relaxation in VASP, 6 runs (97 to 103 atoms): 439 to 2,125 s each on 16 vCPUs (AMD EPYC, Intel Xeon).", "a step, with no result, 4 runs: 68 to 127 s each on 16 vCPUs (AMD EPYC, Intel Xeon).", "r²SCAN+rVV10 elastic constants in VASP, 6 runs (97 to 103 atoms): 831 to 3,251 s each on 16 vCPUs (AMD EPYC, Intel Xeon).", "HSE06 levels in VASP, 4 runs (97 to 103 atoms): 209 to 291 s each on 16 vCPUs (AMD EPYC, Intel Xeon).", "r²SCAN optical spectrum in VASP, 4 runs (97 to 103 atoms): 381 to 882 s each on 16 vCPUs (AMD EPYC)."]}